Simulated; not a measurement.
{"material": "amorphous Si₀.₉Lu₀.₁O₁.₉₅ on Si", "family": "amorphous insulators on silicon, germanium and other cubic channels", "design": {"channel": "Si", "host": "Si", "guest": "Lu", "share": 0.1, "nitrogen": 0}, "what": "one periodic stack of amorphous Si₀.₉Lu₀.₁O₁.₉₅ and Si(001), with two interfaces", "formula": "Lu4O98Si126", "method": "A stack is periodic, with two abrupt interfaces on Si(001), and has no native oxide, interlayer, hydrogen or fixed charge. The insulator has just enough extra anions to take the electrons of the faces' cut bonds. The insulator was melted and quenched between the faces by the learned potential PET-MAD, with every mass set to 25 u, under restraints that keep the channel whole, its back bonds free of anions, the anions apart and the film unpolarised. Then r²SCAN relaxed it for up to about eight steps at one k-point, with the channel's inner planes held, and lined up the two sides by the potentials at their atoms. The insulator's edges are medians over 6 cells of the glass alone, which PET-MAD quenched and r²SCAN relaxed. They are from PBE0 with 1/ε∞ of exact exchange, in one snapshot of PET-MAD's zero-point and 300 K vibrations. The channel's edges are HSE06's at r²SCAN's lattice, with the valence edge raised as spin–orbit coupling raises r²SCAN's. The code is our DFT code, but for the channel's lattice and spin–orbit shift and the glass's ε∞, which are VASP's.", "check_against_measurements": {"summary": "This method failed its check, against internal photoemission from one group on 12 channels and photoemission from seven groups on silicon. Between channels, a change in the insulator's conduction edge over the channel's valence edge was 0.68 eV off (root mean square), where 0.5 was allowed and predicting no change gives 0.70. A change of insulator was 0.69 eV off for electrons, against 0.64, and 0.87 for holes, against 0.92. Without silica, both were about twice as far off as predicting no change. Against internal photoemission, the conduction edges of insulators other than silica lay 0.5 eV too low on silicon, on average, and 0.5 eV too high on germanium. Barriers for holes were 0.7 eV too high on average, and Al₂O₃'s and HfO₂'s on silicon 0.9 to 2.3 eV too high. Nine of the alloy channels weren't compared, SiGe among them. The channel's gap, which the barrier for electrons subtracts, is unchecked, as are the density, the permittivity and the bonds.", "properties": {}}, "caveats": ["The potential feels no long-range field, and it sets where the ions near the interface end up, and so the interface's dipole. Melting eight pairs again in r²SCAN moved their mean barriers by up to 0.7 eV, and the standard errors leave that out.", "A stack has a gap if r²SCAN gives it over 0.3 eV at its one k-point. The others are averaged in, and the mean is unsound if they are the majority.", "By our own rule, a cell is partly crystallised if its cations' strongest Bragg peak is over half a perfect crystal's. Glassy ones have 0.15 to 0.4 of it, and some lie between.", "The hybrid's gaps of these glasses can miss those of real films by about 2 eV either way. Silica's is 9.9 eV against a measured 8.9 (Afanas'ev and Stesmans, 2000)."], "against_photoemission": "This very pair wasn't compared. In the check's SiO₂ on Si, the insulator's conduction edge over the channel's valence edge is 0.11 eV below the median of 3 series of measurements (whose values span 0.2 eV), and the barrier for holes is 1.13 eV above the median of 5 series of measurements (whose values span 0.5 eV). This design may miss by another amount.", "this_stack": {"electron_barrier_ev": 1.488, "hole_barrier_ev": 6.311, "r2scan_gap_at_one_k_point_ev": 1.205}, "mean_of_all_stacks": {"electron_barrier_ev": 2.852, "hole_barrier_ev": 4.941, "percent_with_a_gap": 90.0}, "partly_crystallised": false, "strongest_bragg_peak_of_the_cations": 0.183, "mean_atom_of_the_channel_faces": {"bonds_to_insulator_anions": 2.0, "bonds_to_insulator_cations": 0.0, "bonds_along_the_face": 0.0, "share_with_under_four_bonds": 0.0}, "largest_force_left_ev_angstrom": 0.111, "quench_ps": 13.8, "structure_from_learned_potential": {"lattice_angstrom": [[10.88, 0.0, 0.0], [0.0, 10.88, 0.0], [0.0, 0.0, 31.958]], "sites_fractional": [["Si", 0.0, 0.9895, 0.4148], ["Si", 0.1944, 0.1996, 0.4333], ["Si", 0.9597, 0.4515, 0.4295], ["Si", 0.242, 0.7515, 0.4329], ["Si", 0.549, 0.0463, 0.4273], ["Si", 0.7551, 0.2473, 0.4151], ["Si", 0.5373, 0.4949, 0.4213], ["Si", 0.7929, 0.7951, 0.4286], ["Si", 0.1181, 0.3635, 0.3879], ["Si", 0.3727, 0.1262, 0.3902], ["Si", 0.1369, 0.8647, 0.3802], ["Si", 0.3852, 0.6303, 0.3894], ["Si", 0.6289, 0.3681, 0.3742], ["Si", 0.8792, 0.1209, 0.3756], ["Si", 0.6362, 0.8856, 0.3857], ["Si", 0.8781, 0.6236, 0.3892], ["Si", 0.0047, 0.2528, 0.3386], ["Si", 0.2564, 0.0021, 0.3416], ["Si", 0.0005, 0.7431, 0.3415], ["Si", 0.2527, 0.4995, 0.3458], ["Si", 0.4892, 0.2441, 0.3401], ["Si", 0.7487, 0.9984, 0.3376], ["Si", 0.503, 0.7549, 0.3434], ["Si", 0.7553, 0.5081, 0.3401], ["Si", 0.125, 0.125, 0.2979], ["Si", 0.375, 0.375, 0.2979], ["Si", 0.125, 0.625, 0.2979], ["Si", 0.375, 0.875, 0.2979], ["Si", 0.625, 0.125, 0.2979], ["Si", 0.875, 0.375, 0.2979], ["Si", 0.625, 0.625, 0.2979], ["Si", 0.875, 0.875, 0.2979], ["Si", 0.0, 0.0, 0.2553], ["Si", 0.25, 0.25, 0.2553], ["Si", 0.0, 0.5, 0.2553], ["Si", 0.25, 0.75, 0.2553], ["Si", 0.5, 0.0, 0.2553], ["Si", 0.75, 0.25, 0.2553], ["Si", 0.5, 0.5, 0.2553], ["Si", 0.75, 0.75, 0.2553], ["Si", 0.125, 0.375, 0.2128], ["Si", 0.375, 0.125, 0.2128], ["Si", 0.125, 0.875, 0.2128], ["Si", 0.375, 0.625, 0.2128], ["Si", 0.625, 0.375, 0.2128], ["Si", 0.875, 0.125, 0.2128], ["Si", 0.625, 0.875, 0.2128], ["Si", 0.875, 0.625, 0.2128], ["Si", 0.0, 0.25, 0.1702], ["Si", 0.25, 0.0, 0.1702], ["Si", 0.0, 0.75, 0.1702], ["Si", 0.25, 0.5, 0.1702], ["Si", 0.5, 0.25, 0.1702], ["Si", 0.75, 0.0, 0.1702], ["Si", 0.5, 0.75, 0.1702], ["Si", 0.75, 0.5, 0.1702], ["Si", 0.125, 0.125, 0.1277], ["Si", 0.375, 0.375, 0.1277], ["Si", 0.125, 0.625, 0.1277], ["Si", 0.375, 0.875, 0.1277], ["Si", 0.625, 0.125, 0.1277], ["Si", 0.875, 0.375, 0.1277], ["Si", 0.625, 0.625, 0.1277], ["Si", 0.875, 0.875, 0.1277], ["Si", 0.0034, 0.9981, 0.0865], ["Si", 0.2516, 0.2471, 0.086], ["Si", 0.9989, 0.5048, 0.087], ["Si", 0.253, 0.7422, 0.0848], ["Si", 0.4989, 0.0014, 0.0825], ["Si", 0.7466, 0.2477, 0.0835], ["Si", 0.498, 0.5005, 0.0819], ["Si", 0.742, 0.753, 0.0849], ["Si", 0.1279, 0.3796, 0.0481], ["Si", 0.3668, 0.1242, 0.0398], ["Si", 0.1198, 0.8625, 0.0456], ["Si", 0.3698, 0.6229, 0.0365], ["Si", 0.6115, 0.3646, 0.0384], ["Si", 0.8827, 0.1215, 0.044], ["Si", 0.6182, 0.8701, 0.0382], ["Si", 0.8693, 0.6259, 0.0454], ["Si", 0.9945, 0.273, 0.0058], ["Si", 0.2572, 0.9674, 0.0038], ["Si", 0.9695, 0.7687, 0.0022], ["Si", 0.2476, 0.4792, 0.9976], ["Si", 0.4548, 0.2688, 0.9919], ["Si", 0.7717, 0.9814, 0.0032], ["Si", 0.4686, 0.7685, 0.9909], ["Si", 0.7731, 0.4716, 0.0071], ["O", 0.3842, 0.1198, 0.8293], ["Si", 0.2536, 0.0108, 0.6705], ["O", 0.6692, 0.3572, 0.7455], ["O", 0.6105, 0.7151, 0.5747], ["O", 0.2703, 0.4637, 0.6071], ["O", 0.5221, 0.6279, 0.5018], ["Si", 0.9093, 0.7352, 0.7244], ["Si", 0.2707, 0.4061, 0.5583], ["O", 0.5586, 0.5229, 0.8186], ["O", 0.4948, 0.7204, 0.9421], ["O", 0.5988, 0.7105, 0.7736], ["O", 0.1254, 0.8797, 0.5645], ["O", 0.1263, 0.6733, 0.4503], ["O", 0.664, 0.5482, 0.4454], ["O", 0.9753, 0.7444, 0.8198], ["O", 0.8446, 0.3121, 0.9132], ["Si", 0.6679, 0.6286, 0.4884], ["O", 0.138, 0.6579, 0.8869], ["O", 0.4791, 0.2085, 0.9469], ["Si", 0.6559, 0.1953, 0.6562], ["O", 0.0757, 0.6754, 0.5262], ["Si", 0.6457, 0.7063, 0.7255], ["O", 0.5502, 0.9442, 0.809], ["O", 0.4499, 0.8622, 0.5373], ["Si", 0.1942, 0.7904, 0.8704], ["O", 0.6432, 0.0815, 0.8712], ["O", 0.937, 0.7006, 0.6756], ["O", 0.6883, 0.3234, 0.8285], ["O", 0.6839, 0.5679, 0.708], ["O", 0.6955, 0.3514, 0.665], ["O", 0.7674, 0.1102, 0.6444], ["O", 0.171, 0.0017, 0.9645], ["O", 0.462, 0.3621, 0.8623], ["O", 0.0662, 0.2592, 0.9626], ["O", 0.1944, 0.815, 0.8191], ["Si", 0.475, 0.7725, 0.5754], ["O", 0.9231, 0.9965, 0.6932], ["Si", 0.4173, 0.52, 0.4974], ["O", 0.5363, 0.7581, 0.6961], ["O", 0.718, 0.0562, 0.9644], ["O", 0.3723, 0.6641, 0.5758], ["Si", 0.4368, 0.1633, 0.7123], ["O", 0.5578, 0.7265, 0.86], ["Si", 0.7415, 0.4314, 0.7089], ["O", 0.8876, 0.4173, 0.7098], ["Si", 0.092, 0.7576, 0.7878], ["O", 0.5738, 0.2409, 0.6168], ["O", 0.2443, 0.4654, 0.823], ["O", 0.0099, 0.2145, 0.7092], ["Si", 0.5996, 0.4197, 0.8518], ["O", 0.9611, 0.018, 0.6098], ["O", 0.3127, 0.0451, 0.5186], ["O", 0.9884, 0.5055, 0.8221], ["O", 0.1597, 0.4633, 0.5332], ["O", 0.0075, 0.0525, 0.7715], ["Si", 0.5785, 0.3897, 0.6268], ["O", 0.3304, 0.8895, 0.6827], ["O", 0.112, 0.891, 0.893], ["Si", 0.4463, 0.7049, 0.8941], ["Si", 0.1202, 0.4909, 0.7956], ["Si", 0.0674, 0.6035, 0.9284], ["O", 0.7662, 0.636, 0.8287], ["O", 0.7454, 0.5786, 0.5291], ["O", 0.3658, 0.8771, 0.9854], ["Si", 0.4216, 0.7846, 0.6652], ["O", 0.3538, 0.3806, 0.9834], ["O", 0.8513, 0.3447, 0.4388], ["Si", 0.62, 0.6577, 0.8201], ["Si", 0.8999, 0.621, 0.8084], ["O", 0.8997, 0.8993, 0.4397], ["Si", 0.6639, 0.0285, 0.826], ["Si", 0.7, 0.2647, 0.7829], ["Si", 0.2242, 0.1607, 0.5272], ["O", 0.9729, 0.0701, 0.9193], ["O", 0.151, 0.6726, 0.6071], ["O", 0.2887, 0.5825, 0.4859], ["Lu", 0.3747, 0.1883, 0.8917], ["O", 0.6544, 0.1528, 0.4388], ["Si", 0.0286, 0.3613, 0.7155], ["O", 0.3965, 0.2979, 0.7241], ["Si", 0.0937, 0.0077, 0.5871], ["Si", 0.3283, 0.4466, 0.865], ["Si", 0.8633, 0.996, 0.6468], ["Si", 0.3893, 0.9328, 0.4981], ["Si", 0.1335, 0.5732, 0.4938], ["O", 0.3838, 0.5703, 0.8858], ["O", 0.8057, 0.0054, 0.815], ["O", 0.0232, 0.4846, 0.4737], ["O", 0.1268, 0.4098, 0.6827], ["Si", 0.0756, 0.7411, 0.5701], ["O", 0.2723, 0.2578, 0.563], ["O", 0.2155, 0.2354, 0.483], ["O", 0.5025, 0.9907, 0.4719], ["O", 0.7945, 0.8652, 0.6398], ["O", 0.8797, 0.3691, 0.0], ["O", 0.337, 0.8025, 0.8846], ["O", 0.3425, 0.6583, 0.6573], ["O", 0.9508, 0.5181, 0.9115], ["O", 0.1933, 0.1199, 0.8957], ["Lu", 0.7916, 0.1253, 0.9114], ["O", 0.195, 0.0209, 0.6246], ["O", 0.4664, 0.8404, 0.6206], ["O", 0.1663, 0.5262, 0.9565], ["O", 0.2492, 0.3505, 0.8919], ["O", 0.101, 0.1091, 0.5503], ["O", 0.78, 0.6174, 0.6184], ["O", 0.6865, 0.4751, 0.8879], ["O", 0.891, 0.6187, 0.7571], ["O", 0.1451, 0.6236, 0.7737], ["O", 0.0182, 0.7132, 0.9576], ["O", 0.9414, 0.7553, 0.5902], ["O", 0.7692, 0.7918, 0.724], ["Si", 0.4646, 0.0623, 0.7944], ["O", 0.579, 0.1462, 0.6954], ["O", 0.8708, 0.8743, 0.9885], ["Si", 0.2841, 0.6147, 0.6128], ["O", 0.416, 0.0569, 0.7472], ["O", 0.7515, 0.5186, 0.9591], ["Si", 0.81, 0.4552, 0.9178], ["O", 0.9592, 0.1799, 0.8449], ["O", 0.4681, 0.4401, 0.6522], ["O", 0.0928, 0.0871, 0.4396], ["O", 0.3082, 0.8454, 0.4676], ["O", 0.3443, 0.1337, 0.6718], ["O", 0.6083, 0.1422, 0.7892], ["Si", 0.6957, 0.5951, 0.5769], ["Lu", 0.302, 0.3515, 0.6689], ["Lu", 0.0553, 0.2684, 0.898], ["O", 0.73, 0.7572, 0.474], ["O", 0.8333, 0.2102, 0.7748], ["O", 0.4052, 0.438, 0.5391], ["Si", 0.1101, 0.0172, 0.9191], ["O", 0.4605, 0.429, 0.4597], ["O", 0.1573, 0.0254, 0.708], ["Si", 0.8644, 0.7337, 0.6321], ["Si", 0.0228, 0.0719, 0.7214], ["Si", 0.9118, 0.1136, 0.8043], ["O", 0.0275, 0.8104, 0.7444], ["O", 0.087, 0.3851, 0.7622], ["O", 0.631, 0.4653, 0.5884]]}, "structure_after_r2scan": {"lattice_angstrom": [[10.88, 0.0, 0.0], [0.0, 10.88, 0.0], [0.0, 0.0, 31.958]], "sites_fractional": [["Si", 0.0024, 0.9935, 0.4145], ["Si", 0.1963, 0.2026, 0.4313], ["Si", 0.9613, 0.4548, 0.4292], ["Si", 0.246, 0.7565, 0.4308], ["Si", 0.5522, 0.0517, 0.4263], ["Si", 0.7576, 0.2518, 0.4149], ["Si", 0.5387, 0.4987, 0.4205], ["Si", 0.7949, 0.8013, 0.4274], ["Si", 0.1184, 0.3657, 0.3876], ["Si", 0.3739, 0.1285, 0.39], ["Si", 0.1372, 0.8678, 0.3796], ["Si", 0.3876, 0.6335, 0.3892], ["Si", 0.6303, 0.3709, 0.3739], ["Si", 0.8811, 0.1243, 0.3759], ["Si", 0.6382, 0.8904, 0.3852], ["Si", 0.8787, 0.6267, 0.3896], ["Si", 0.0057, 0.2542, 0.3382], ["Si", 0.2576, 0.0036, 0.3411], ["Si", 0.001, 0.7441, 0.3413], ["Si", 0.2539, 0.501, 0.3455], ["Si", 0.4909, 0.2457, 0.3398], ["Si", 0.7516, 0.0018, 0.3373], ["Si", 0.5053, 0.7571, 0.343], ["Si", 0.7573, 0.5107, 0.3399], ["Si", 0.125, 0.125, 0.2979], ["Si", 0.375, 0.375, 0.2979], ["Si", 0.125, 0.625, 0.2979], ["Si", 0.375, 0.875, 0.2979], ["Si", 0.625, 0.125, 0.2979], ["Si", 0.875, 0.375, 0.2979], ["Si", 0.625, 0.625, 0.2979], ["Si", 0.875, 0.875, 0.2979], ["Si", 0.0, 0.0, 0.2553], ["Si", 0.25, 0.25, 0.2553], ["Si", 0.0, 0.5, 0.2553], ["Si", 0.25, 0.75, 0.2553], ["Si", 0.5, 0.0, 0.2553], ["Si", 0.75, 0.25, 0.2553], ["Si", 0.5, 0.5, 0.2553], ["Si", 0.75, 0.75, 0.2553], ["Si", 0.125, 0.375, 0.2128], ["Si", 0.375, 0.125, 0.2128], ["Si", 0.125, 0.875, 0.2128], ["Si", 0.375, 0.625, 0.2128], ["Si", 0.625, 0.375, 0.2128], ["Si", 0.875, 0.125, 0.2128], ["Si", 0.625, 0.875, 0.2128], ["Si", 0.875, 0.625, 0.2128], ["Si", 0.0, 0.25, 0.1702], ["Si", 0.25, 0.0, 0.1702], ["Si", 0.0, 0.75, 0.1702], ["Si", 0.25, 0.5, 0.1702], ["Si", 0.5, 0.25, 0.1702], ["Si", 0.75, 0.0, 0.1702], ["Si", 0.5, 0.75, 0.1702], ["Si", 0.75, 0.5, 0.1702], ["Si", 0.125, 0.125, 0.1277], ["Si", 0.375, 0.375, 0.1277], ["Si", 0.125, 0.625, 0.1277], ["Si", 0.375, 0.875, 0.1277], ["Si", 0.625, 0.125, 0.1277], ["Si", 0.875, 0.375, 0.1277], ["Si", 0.625, 0.625, 0.1277], ["Si", 0.875, 0.875, 0.1277], ["Si", 0.0017, 0.9999, 0.0869], ["Si", 0.2512, 0.2482, 0.0859], ["Si", 0.999, 0.505, 0.0874], ["Si", 0.2524, 0.743, 0.085], ["Si", 0.4971, 0.0018, 0.0826], ["Si", 0.7455, 0.2491, 0.0836], ["Si", 0.4967, 0.5014, 0.082], ["Si", 0.7417, 0.7523, 0.0852], ["Si", 0.1261, 0.3802, 0.0478], ["Si", 0.3657, 0.1253, 0.039], ["Si", 0.1187, 0.8642, 0.0466], ["Si", 0.3679, 0.6236, 0.0362], ["Si", 0.6103, 0.3666, 0.0382], ["Si", 0.8798, 0.1223, 0.0442], ["Si", 0.6149, 0.8682, 0.0391], ["Si", 0.8703, 0.6263, 0.0456], ["Si", 0.9915, 0.2739, 0.0065], ["Si", 0.2523, 0.9695, 0.004], ["Si", 0.9692, 0.7717, 0.0033], ["Si", 0.2466, 0.4795, 0.9976], ["Si", 0.4553, 0.2711, 0.9922], ["Si", 0.7681, 0.979, 0.0055], ["Si", 0.4639, 0.7727, 0.9918], ["Si", 0.7729, 0.4733, 0.0076], ["O", 0.4088, 0.1221, 0.8318], ["Si", 0.2658, 0.0237, 0.6674], ["O", 0.6833, 0.3717, 0.7457], ["O", 0.6125, 0.7237, 0.5741], ["O", 0.2765, 0.4699, 0.6066], ["O", 0.5255, 0.6339, 0.5016], ["Si", 0.9102, 0.7487, 0.7244], ["Si", 0.2749, 0.4124, 0.5572], ["O", 0.5576, 0.532, 0.8179], ["O", 0.4952, 0.7272, 0.9423], ["O", 0.5984, 0.7174, 0.7724], ["O", 0.1361, 0.8856, 0.5654], ["O", 0.131, 0.6797, 0.45], ["O", 0.6653, 0.5527, 0.4448], ["O", 0.9744, 0.7538, 0.8197], ["O", 0.8451, 0.3236, 0.9112], ["Si", 0.6703, 0.6359, 0.4869], ["O", 0.1386, 0.6671, 0.8873], ["O", 0.4855, 0.2164, 0.9459], ["Si", 0.6657, 0.2086, 0.6554], ["O", 0.0784, 0.6826, 0.5258], ["Si", 0.648, 0.7174, 0.7246], ["O", 0.5765, 0.9528, 0.8065], ["O", 0.4504, 0.8695, 0.536], ["Si", 0.1945, 0.7996, 0.871], ["O", 0.6758, 0.0811, 0.8693], ["O", 0.9381, 0.7154, 0.6755], ["O", 0.6923, 0.3377, 0.8284], ["O", 0.6896, 0.5807, 0.7065], ["O", 0.7036, 0.3647, 0.6646], ["O", 0.7778, 0.1259, 0.6424], ["O", 0.1594, 0.0029, 0.9658], ["O", 0.4631, 0.3716, 0.862], ["O", 0.0635, 0.2607, 0.963], ["O", 0.1945, 0.824, 0.8196], ["Si", 0.4766, 0.7802, 0.5737], ["O", 0.9277, 0.013, 0.6929], ["Si", 0.421, 0.5259, 0.4967], ["O", 0.5393, 0.768, 0.6949], ["O", 0.7072, 0.0496, 0.9666], ["O", 0.3743, 0.6715, 0.575], ["Si", 0.4498, 0.1742, 0.7123], ["O", 0.556, 0.7358, 0.8593], ["Si", 0.7506, 0.446, 0.7081], ["O", 0.897, 0.4343, 0.7073], ["Si", 0.092, 0.7682, 0.7882], ["O", 0.5797, 0.2538, 0.617], ["O", 0.2458, 0.4752, 0.8224], ["O", 0.0185, 0.2321, 0.7045], ["Si", 0.6006, 0.4311, 0.8518], ["O", 0.9765, 0.0285, 0.6108], ["O", 0.3156, 0.0514, 0.5165], ["O", 0.9882, 0.5151, 0.8209], ["O", 0.1624, 0.4714, 0.5338], ["O", 0.0284, 0.076, 0.7679], ["Si", 0.5865, 0.4028, 0.6261], ["O", 0.3368, 0.9008, 0.6815], ["O", 0.1116, 0.9022, 0.892], ["Si", 0.4468, 0.7143, 0.8945], ["Si", 0.1214, 0.5014, 0.7953], ["Si", 0.0689, 0.6112, 0.9291], ["O", 0.7649, 0.6452, 0.8276], ["O", 0.7504, 0.5892, 0.5279], ["O", 0.359, 0.879, 0.9839], ["Si", 0.4253, 0.7936, 0.6636], ["O", 0.3512, 0.3801, 0.982], ["O", 0.8528, 0.3488, 0.4395], ["Si", 0.6181, 0.6671, 0.8195], ["Si", 0.8991, 0.6311, 0.8079], ["O", 0.9021, 0.9039, 0.4398], ["Si", 0.6922, 0.0351, 0.8234], ["Si", 0.7143, 0.2799, 0.7833], ["Si", 0.229, 0.1683, 0.5246], ["O", 0.9695, 0.0795, 0.9171], ["O", 0.1525, 0.6765, 0.6067], ["O", 0.2917, 0.5874, 0.4864], ["Lu", 0.3749, 0.1973, 0.8927], ["O", 0.6566, 0.158, 0.4387], ["Si", 0.0369, 0.3777, 0.7137], ["O", 0.4088, 0.3094, 0.7231], ["Si", 0.1054, 0.017, 0.5856], ["Si", 0.3294, 0.4563, 0.8648], ["Si", 0.8721, 0.0101, 0.6458], ["Si", 0.3925, 0.9391, 0.4958], ["Si", 0.1361, 0.5801, 0.4927], ["O", 0.3843, 0.5798, 0.8854], ["O", 0.8315, 0.0169, 0.809], ["O", 0.0259, 0.4904, 0.4734], ["O", 0.1391, 0.4286, 0.6827], ["Si", 0.0806, 0.7485, 0.5694], ["O", 0.2768, 0.2639, 0.5613], ["O", 0.2188, 0.2439, 0.4811], ["O", 0.5085, 0.9954, 0.4712], ["O", 0.8008, 0.881, 0.6389], ["O", 0.8763, 0.3685, 0.998], ["O", 0.3376, 0.8121, 0.8848], ["O", 0.3445, 0.6681, 0.6564], ["O", 0.9504, 0.5294, 0.9113], ["O", 0.1954, 0.1288, 0.8988], ["Lu", 0.7882, 0.136, 0.9184], ["O", 0.2127, 0.0373, 0.621], ["O", 0.4685, 0.8487, 0.619], ["O", 0.1662, 0.5282, 0.9558], ["O", 0.2497, 0.36, 0.8911], ["O", 0.1059, 0.1159, 0.5482], ["O", 0.7842, 0.6323, 0.6173], ["O", 0.6861, 0.4885, 0.8878], ["O", 0.8909, 0.6311, 0.7565], ["O", 0.1449, 0.6344, 0.7736], ["O", 0.0222, 0.721, 0.9583], ["O", 0.9477, 0.7693, 0.5901], ["O", 0.77, 0.8053, 0.7239], ["Si", 0.4871, 0.0711, 0.7951], ["O", 0.5916, 0.1577, 0.695], ["O", 0.8706, 0.8767, 0.989], ["Si", 0.287, 0.6214, 0.612], ["O", 0.4318, 0.0713, 0.7485], ["O", 0.7509, 0.524, 0.9596], ["Si", 0.8101, 0.4661, 0.9178], ["O", 0.9873, 0.1947, 0.8419], ["O", 0.4772, 0.455, 0.6515], ["O", 0.0953, 0.0902, 0.4399], ["O", 0.3116, 0.851, 0.4658], ["O", 0.3592, 0.1434, 0.6715], ["O", 0.6286, 0.1529, 0.7885], ["Si", 0.7016, 0.6068, 0.5753], ["Lu", 0.3122, 0.3635, 0.6681], ["Lu", 0.0561, 0.2807, 0.899], ["O", 0.7296, 0.7653, 0.4729], ["O", 0.85, 0.2316, 0.7755], ["O", 0.4101, 0.4453, 0.539], ["Si", 0.1069, 0.0258, 0.9197], ["O", 0.4635, 0.4334, 0.4596], ["O", 0.1643, 0.0413, 0.7029], ["Si", 0.8684, 0.748, 0.6313], ["Si", 0.0328, 0.0903, 0.7179], ["Si", 0.9335, 0.1311, 0.8022], ["O", 0.0282, 0.8229, 0.745], ["O", 0.0911, 0.3964, 0.7611], ["O", 0.6411, 0.4753, 0.5877]]}, "definitions": "The barrier for holes is the channel's valence edge less the insulator's, and that for electrons is the insulator's conduction edge less the channel's. By our own rule, the glass's valence edge passes over one filled level for every 20 anions, which in oxides usually puts it 0.2 to 0.7 eV under the highest, and with nitrogen can put it further. Its conduction edge passes over up to as many empty levels that are spread over fewer than ten atoms.", "run_times": ["r²SCAN and HSE06 on the channel's crystal in our DFT code (8 atoms): 26 s on 16 vCPUs (Intel Xeon).", "melt, quench and vibrations of the glass with PET-MAD, 6 runs (115 atoms): 2,272 to 2,447 s each on 4 vCPUs (AMD EPYC).", "r²SCAN relaxation of the glass in our DFT code, 6 runs (115 atoms): 280 to 426 s each on 16 vCPUs (AMD EPYC, Intel Xeon).", "levels of the glass in our DFT code, once with HSE06 and twice with dielectric-dependent PBE0, 6 runs (115 atoms): 407 to 612 s each on 16 vCPUs (AMD EPYC, Intel Xeon).", "melt and quench of the insulator on the channel with PET-MAD, 10 runs (228 atoms): 899 to 1,506 s each on 16 vCPUs (AMD EPYC, Intel Xeon).", "r²SCAN relaxation of the stack in our DFT code, 10 runs (228 atoms): 119 to 189 s each on 16 vCPUs (AMD EPYC, Intel Xeon)."]}